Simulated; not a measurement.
{"formula": "Ta4CoP", "space_group": "P4/mcc", "property": "electric field gradients and quadrupole couplings", "method": {"name": "r²SCAN", "program": "dft", "known_error": "In our tests on 74 crystals, 83 quadrupole couplings of various elements lay typically 10% from the measured ones, and within 25% four times in five, though small ones can be far off."}, "notes": ["The gradients are for atoms at rest. Vzz is the tensor's principal value of largest size. A coupling is the size of eQVzz/h, for the isotope's tabulated quadrupole moment Q (Stone, IAEA, INDC(NDS)-0833, 2021).", "Spin–orbit coupling is left out, which can move the gradients at and beside Ta. In our tests it moved some heavy elements' by next to nothing, and Bi's in Bi₂Se₃ by over half.", "The remaining notes are on the crystal's structure and ground state.", "A real form can lie above another if it is made at high pressure or temperature. DFT can also misrank two forms, as r²SCAN puts rutile above anatase, and hcp Co above bcc.", "r²SCAN puts the magnetic metals Cr, Fe and Co too low in energy beside many of their compounds, so one that has been made can seem unstable, most of all where that element is among its competing phases."], "caution": "Some of these results are doubtful; see the notes after them.", "values": {"sites": {"Ta": {"Vzz_1e21_V_per_m2": 13.9, "asymmetry": 0.62, "isotope": "181Ta", "quadrupole_coupling_size_MHz": 1068, "highest_NQR_line_MHz": 220}, "Co": {"Vzz_1e21_V_per_m2": 2.32, "asymmetry": 0.0, "Vzz_axis": "along c (towards a neighbouring Co)", "isotope": "59Co", "quadrupole_coupling_size_MHz": 23.5, "highest_NQR_line_MHz": 5.05}, "P": {"Vzz_1e21_V_per_m2": 7.04, "asymmetry": 0.0}}}, "structure": {"cell": {"a": 6.109, "c": 4.967}, "sites": [["Ta", "8m", 0.1566, 0.3319, 0], ["Co", "2a", 0, 0, 0.25], ["P", "2c", 0.5, 0.5, 0.25]], "relaxed_in": "r²SCAN", "starting_structure": "a calculated one from the Materials Project"}, "ground_state": {"method": "r²SCAN", "program": "dft", "energy_above_hull_meV_per_atom": 109, "magnetic_order": "none"}, "notes_on_the_results": {"notes": ["By Löwdin's projections, Co's d orbitals hold 7.79 electrons, and dxy + dx²−y² − (dxz + dyz)/2 − dz² is +0.09, with z along the axis of Vzz. These counts move charge from anions to cations, so they compare only between sites with like neighbours, and to about 0.03 electron. A positive imbalance makes Vzz more positive, but uneven p orbitals, which aren't counted, often outweigh it.", "At Ta and P, a coarser mesh of k-points may change the gradient by up to a quarter, or by 0.04 × 10²¹ V/m² where it is small.", "The remaining notes are on the crystal's structure and ground state.", "The crystal lies 109 meV per atom above another structure of this formula, one built by analogy with a form of Ta₄CoNi, in space group I422."]}, "run_times": {"this_property": ["r²SCAN single point with electric field gradients (12 atoms, 1,008 k-points): 9 s on 16 vCPUs (AMD EPYC).", "r²SCAN single point with electric field gradients (12 atoms, 448 k-points): 22 s on 4 vCPUs (AMD EPYC).", "r²SCAN single point (12 atoms, 448 k-points): 21 s on 4 vCPUs (AMD EPYC).", "Together these used 5.3 vCPU-minutes."]}}